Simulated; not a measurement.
{"subject": "A step of wet etching: the Si–O bond of Si(OH)F₂–OSiH₃, attacked in water by F⁻, with no further water molecules", "context": "The cluster is a free molecule that stands for one site of SiO₂, with no lattice to hold it. The etchant is met in ammonium fluoride and buffered HF. Clusters and etchants are crossed systematically, so this needn't be a workable etch, and one step's rate isn't a film's etch rate.", "cluster_smiles": "O[Si:1](F)(F)[O:2][SiH3]", "etchant_smiles": "[F-:3]", "numbered_atoms": "1 is the centre, 2 leaves it, and 3 or an atom like it attacks. Protons on N, O, S and halogens are free to move, so the names are of the starting forms.", "total_charge": -1, "method": {"search": "A learned potential (OrbMol-v2), with a correction for the solvent that we fitted to DFT, searched at random for the complexes, intermediates and saddles, with protons passing directly or by way of the other molecules. It kept only paths on which the named etchant breaks the named bond, though a water may bind the centre too, and which leave the cluster's other bonds whole. So an attack by another of the molecules, on another bond or on a capping group may be faster. Most of that search ran on a quicker network that we taught to copy the potential, which then refined the lowest. All structures are closed shells, so no path by way of radicals, or of the solid's own electrons and holes, was searched.", "structures_and_vibrations": "B3LYP-D4 in PySCF, in a C-PCM continuum of water with SMD's radii (but at least 2 Å for metals), then converged the lowest candidates, followed each saddle downhill to both its ends by relaxations in short steps, and gave the vibrations, by differences of its forces. Its basis is def2-SVP on H to F, and def2-TZVP on heavier atoms without the main groups' f functions, with diffuse functions on N, chalcogens and halogens. Every structure, vibration and energy here is from DFT or beyond. ", "energies": "Final energies are single points by PySCF, in the def2-TZVPD basis with density fitting, in SMD's continuum of water at 25 °C, with SMD18's radii for Br and I and at least 2 Å for each metal. Elements past Kr have def2's scalar-relativistic core potentials, and there is no other relativity, no spin–orbit coupling and no counterpoise correction. The second continuum is C-PCM, with 1.2 times the van der Waals radii (1.32 Å for H, and at least 2.4 Å for metals) and no surface tensions. The values in a vacuum are on the same structures. There most ions with two or more negative charges don't bind their last electrons, which only the basis holds in. CCSD(T) is a composite estimate of its basis limit in a vacuum, with ωB97M-V's solvation energy added: Hartree–Fock in quadruple zeta, MP2's correlation extrapolated from triple and quadruple zeta (both by PySCF), and Psi4's DLPNO-CCSD(T) less its local MP2 in triple zeta, with its normal cut-offs, but for a tight one on pairs and looser ones on triples. The bases are jun-cc-pV(n+d)Z for H, B to F and Al to Cl, cc-pwCVnZ for the d block, and aug-cc-pwCVnZ less its highest diffuse shell for the heavier p block, with core potentials from Cu on. The d block's outer cores and the heavier p block's d shells are correlated, and other cores are frozen. On 14 small reactions of ours, the local approximation was 0.014 eV (0.6% of their mean size) from canonical CCSD(T) on average, and at most 0.04 eV (3%), and bound every complex a little too weakly.", "charges_and_bond_orders": "Charges, Wiberg's bond orders (both in intrinsic atomic orbitals) and frontier levels are ωB97M-V's in SMD. Atoms are numbered by their lines in that point's own structure, and angles are in degrees.", "free_energies": "A free energy adds to each method's energy the zero-point and thermal terms of a rigid rotor and harmonic oscillator, with Grimme's free-rotor entropy for soft modes, at 1 mol/L. Each state is the lowest arrangement that was found for it, with no symmetry number or entropy of conformers, so values are for one bond. Changes of conformer and of hydrogen bonds, the moves of protons away from an intermediate's centre or within the reactants' and products' complexes, and a metal's uptake of water are all taken to be fast.", "barriers_and_rates": "The barrier is the largest rise in free energy along the path, from the separate reactants, their complex, or any intermediate that is reached before that rise's top. B3LYP-D4, with estimated thermal terms, judges which minima off the path are so reached. But where such a minimum seemed deep enough to raise the barrier, and its way in lay within about 30 kJ/mol of that top, ωB97M-V at 25 °C settles it for all methods. Every method's barrier is along the path that is lowest by ωB97M-V, which needn't be its own lowest. Rates are Eyring's, with no tunnelling or recrossing. The continuum is that of pure water at 25 °C at every temperature, which is a rough stand-in for a hot or concentrated bath, and its own entropy is counted in the energy. Bringing molecules together costs a gas's entropy here, so a barrier from the separate reactants probably grows too fast with temperature, by roughly 15 kJ/mol in 100 K, and these rates give no reliable activation energy."}, "known_errors": "These calculations missed their check against measurements, in every method. On 31 measured rates of molecules in water, ωB97M-V's barriers are 13 kJ/mol (17%) off on average, which is over a hundredfold in rate. It orders 49 of 53 clearly different pairs of molecules' rates rightly, but its differences are about as far off as the measured ones are large. Against 19 etch rates of Si, Ge and their compounds, each taken as one site's barrier, it's 27 kJ/mol (30%) off, and orders only 16 of 21 clear pairs rightly, so it doesn't predict selectivities. Its 22 activation energies are 30 kJ/mol (51%) too low on average. No molecule tested an oxidation, fluoride's attack on Si, or any bond of Si or Ge but Si–O, and nothing tested HfO₂, ZrO₂, a low-k film or any III–V compound but AlN. For Si–O bonds, ωB97M-V's barriers are 13 kJ/mol (19%) too high on average for four methylsiloxanes with H₃O⁺ and OH⁻, but 30 (30%) too low against six etch rates of silica. The continuum alone hydrates a small ion too weakly, so with few waters the separate reactants lie too high, by tens of kJ/mol where there are none, and the levels above them are too low. The barrier can still be much higher, with so little water to carry a proton or hydrate the group that leaves. In our own tests, three new searches in place of the one, with an earlier and less thorough way of following them up, moved 102 barriers by 4 kJ/mol (6%) on average, 13 of them by over 10, and by at most 26. Converging and vibrating the structures again in a triple-zeta basis on every atom moved 21 smaller cases' barriers by 1.2 kJ/mol (1.4%) on average, and by at most 4. The forces leave out the grid's response. Adding it, on a finer grid, moved 34 structures' free energies by 0.3 kJ/mol on average (0.4% of a typical barrier), and by at most 3.", "separate_reactants": {"about": "The zero of every level is the cluster alone at 1 mol/L, and the etchant together with its waters at 1 mol/L, each in the continuum.", "cluster": {"centre": "Si2", "centre's_charge": 2.09, "centre's_neighbours": [{"atoms": "Si2–O5", "group": "O(Si), which leaves", "length_ang": 1.585, "bond_order": 0.78, "charge": -1.02, "hydrogen_bonds_accepted": 0}, {"atoms": "Si2–O1", "group": "OH", "length_ang": 1.609, "bond_order": 0.79, "charge": -0.91, "hydrogen_bonds_accepted": 0, "angle_from_the_leaving_atom": 111}, {"atoms": "Si2–F3", "group": "F", "length_ang": 1.598, "bond_order": 0.64, "charge": -0.58, "hydrogen_bonds_accepted": 0, "angle_from_the_leaving_atom": 110}, {"atoms": "Si2–F4", "group": "F", "length_ang": 1.598, "bond_order": 0.64, "charge": -0.58, "hydrogen_bonds_accepted": 0, "angle_from_the_leaving_atom": 110}], "highest_filled_eV": -11.554, "lowest_empty_eV": 0.622, "imaginary_modes_counted_as_real_per_cm": ["61i"]}, "etchant_with_its_waters": {"molecules": "F⁻", "highest_filled_eV": -10.196}}, "mechanism": "associative: the centre takes a new group, and the bond breaks afterwards", "lowest_path_found": [{"point": "the reactants' complex", "molecules": "Si₂H₃O₂F₂⁻ + HF", "free_energy_at_25_C_kJ_per_mol": {"ωB97M-V": -59.6, "PBE0-D3(BJ)": -66.1, "r²SCAN-D4": -72.0, "LC-ωPBE-D3(BJ)": -57.0, "CCSD(T)": -61.7, "ωB97M-V in C-PCM": -59.5}, "energy_without_thermal_terms_by_ωB97M-V_kJ_per_mol": -79.5, "centre": "Si2", "centre's_charge": 2.01, "centre's_neighbours": [{"atoms": "Si2–O5", "group": "O(Si), which leaves", "length_ang": 1.619, "bond_order": 0.72, "charge": -1.03, "hydrogen_bonds_accepted": 0}, {"atoms": "Si2–O1", "group": "O", "length_ang": 1.566, "bond_order": 1.0, "charge": -1.07, "hydrogen_bonds_accepted": 1, "angle_from_the_leaving_atom": 117}, {"atoms": "Si2–F3", "group": "F", "length_ang": 1.616, "bond_order": 0.61, "charge": -0.6, "hydrogen_bonds_accepted": 0, "angle_from_the_leaving_atom": 106}, {"atoms": "Si2–F4", "group": "F", "length_ang": 1.616, "bond_order": 0.61, "charge": -0.6, "hydrogen_bonds_accepted": 0, "angle_from_the_leaving_atom": 106}]}, {"point": "saddle 1", "what": "Between the two ends of its descents, Si2–F7 forms and H8 moves from F7 to O1.", "unstable_mode_per_cm": "158i", "that_mode_mostly_changes": ["F7–H8", "Si2–F7"], "free_energy_at_25_C_kJ_per_mol": {"ωB97M-V": -33.6, "PBE0-D3(BJ)": -29.7, "r²SCAN-D4": -40.9, "LC-ωPBE-D3(BJ)": -24.9, "CCSD(T)": -30.9, "ωB97M-V in C-PCM": -33.2}, "energy_without_thermal_terms_by_ωB97M-V_kJ_per_mol": -66.8, "centre": "Si2", "centre's_charge": 2.04, "centre's_neighbours": [{"atoms": "Si2–O5", "group": "O(Si), which leaves", "length_ang": 1.611, "bond_order": 0.75, "charge": -1.02, "hydrogen_bonds_accepted": 0}, {"atoms": "Si2–O1", "group": "OH", "length_ang": 1.62, "bond_order": 0.79, "charge": -0.94, "hydrogen_bonds_accepted": 0, "angle_from_the_leaving_atom": 120}, {"atoms": "Si2–F3", "group": "F", "length_ang": 1.606, "bond_order": 0.62, "charge": -0.58, "hydrogen_bonds_accepted": 0, "angle_from_the_leaving_atom": 111}, {"atoms": "Si2–F4", "group": "F", "length_ang": 1.613, "bond_order": 0.61, "charge": -0.6, "hydrogen_bonds_accepted": 0, "angle_from_the_leaving_atom": 104}, {"atoms": "Si2–F7", "group": "F", "length_ang": 2.514, "bond_order": 0.11, "charge": -0.79, "hydrogen_bonds_accepted": 1, "angle_from_the_leaving_atom": 79}], "other_changing_bonds": [{"atoms": "F7–H8", "length_ang": 1.647, "bond_order": 0.11}]}, {"point": "intermediate 1", "what": "an adduct", "molecules": "Si₂H₄O₂F₃⁻", "free_energy_at_25_C_kJ_per_mol": {"ωB97M-V": -96.4, "PBE0-D3(BJ)": -91.9, "r²SCAN-D4": -103.0, "LC-ωPBE-D3(BJ)": -88.8, "CCSD(T)": -97.4, "ωB97M-V in C-PCM": -93.8}, "energy_without_thermal_terms_by_ωB97M-V_kJ_per_mol": -131.3, "centre": "Si2", "centre's_charge": 2.0, "centre's_neighbours": [{"atoms": "Si2–O5", "group": "O(Si), which leaves", "length_ang": 1.664, "bond_order": 0.67, "charge": -1.03, "hydrogen_bonds_accepted": 0}, {"atoms": "Si2–O1", "group": "OH", "length_ang": 1.669, "bond_order": 0.71, "charge": -0.93, "hydrogen_bonds_accepted": 0, "angle_from_the_leaving_atom": 122}, {"atoms": "Si2–F3", "group": "F", "length_ang": 1.647, "bond_order": 0.58, "charge": -0.61, "hydrogen_bonds_accepted": 0, "angle_from_the_leaving_atom": 117}, {"atoms": "Si2–F4", "group": "F", "length_ang": 1.694, "bond_order": 0.5, "charge": -0.66, "hydrogen_bonds_accepted": 0, "angle_from_the_leaving_atom": 91}, {"atoms": "Si2–F7", "group": "F", "length_ang": 1.731, "bond_order": 0.48, "charge": -0.65, "hydrogen_bonds_accepted": 0, "angle_from_the_leaving_atom": 91}]}, {"point": "saddle 2", "what": "Between the two ends of its descents, Si2–O5 breaks and H8 moves from O1 to O5.", "unstable_mode_per_cm": "204i", "that_mode_mostly_changes": ["O5–H8", "Si2–O5"], "free_energy_at_25_C_kJ_per_mol": {"ωB97M-V": -3.1, "PBE0-D3(BJ)": -3.9, "r²SCAN-D4": -17.6, "LC-ωPBE-D3(BJ)": 9.4, "CCSD(T)": -6.1, "ωB97M-V in C-PCM": 0.9}, "energy_without_thermal_terms_by_ωB97M-V_kJ_per_mol": -31.0, "centre": "Si2", "centre's_charge": 2.09, "centre's_neighbours": [{"atoms": "Si2–O5", "group": "O(Si), which leaves", "length_ang": 2.558, "bond_order": 0.13, "charge": -1.12, "hydrogen_bonds_accepted": 1}, {"atoms": "Si2–O1", "group": "OH", "length_ang": 1.605, "bond_order": 0.83, "charge": -0.95, "hydrogen_bonds_accepted": 0, "angle_from_the_leaving_atom": 68}, {"atoms": "Si2–F3", "group": "F", "length_ang": 1.595, "bond_order": 0.64, "charge": -0.58, "hydrogen_bonds_accepted": 0, "angle_from_the_leaving_atom": 82}, {"atoms": "Si2–F4", "group": "F", "length_ang": 1.609, "bond_order": 0.62, "charge": -0.59, "hydrogen_bonds_accepted": 0, "angle_from_the_leaving_atom": 172}, {"atoms": "Si2–F7", "group": "F", "length_ang": 1.597, "bond_order": 0.64, "charge": -0.57, "hydrogen_bonds_accepted": 0, "angle_from_the_leaving_atom": 83}], "other_changing_bonds": [{"atoms": "O1–H8", "length_ang": 1.024, "bond_order": 0.65}, {"atoms": "O5–H8", "length_ang": 1.569, "bond_order": 0.16}]}, {"point": "the products' complex", "molecules": "SiOF₃⁻ + SiH₄O", "free_energy_at_25_C_kJ_per_mol": {"ωB97M-V": -51.4, "PBE0-D3(BJ)": -54.9, "r²SCAN-D4": -63.6, "LC-ωPBE-D3(BJ)": -42.8, "CCSD(T)": -56.3, "ωB97M-V in C-PCM": -45.9}, "energy_without_thermal_terms_by_ωB97M-V_kJ_per_mol": -77.3, "centre": "Si2", "centre's_charge": 2.03, "centre's_neighbours": [{"atoms": "Si2–O5", "group": "OH(Si), which leaves", "length_ang": 3.673, "bond_order": 0, "charge": -0.96, "hydrogen_bonds_accepted": 0}, {"atoms": "Si2–O1", "group": "O", "length_ang": 1.548, "bond_order": 1.11, "charge": -1.12, "hydrogen_bonds_accepted": 1}, {"atoms": "Si2–F3", "group": "F", "length_ang": 1.612, "bond_order": 0.61, "charge": -0.59, "hydrogen_bonds_accepted": 0}, {"atoms": "Si2–F4", "group": "F", "length_ang": 1.612, "bond_order": 0.61, "charge": -0.6, "hydrogen_bonds_accepted": 0}, {"atoms": "Si2–F7", "group": "F", "length_ang": 1.613, "bond_order": 0.6, "charge": -0.59, "hydrogen_bonds_accepted": 0}], "imaginary_modes_counted_as_real_per_cm": ["25i"]}], "barrier": {"at_25_C_kJ_per_mol": {"ωB97M-V": 93.3, "PBE0-D3(BJ)": 88.0, "r²SCAN-D4": 85.4, "LC-ωPBE-D3(BJ)": 98.2, "CCSD(T)": 91.3, "ωB97M-V in C-PCM": 94.7}, "range_over_the_methods_kJ_per_mol": 12.8, "that_range_as_percent_of_ωB97M-V's_barrier": 14, "by_ωB97M-V_it_runs": "from intermediate 1 to saddle 2", "its_parts_by_ωB97M-V_kJ_per_mol": {"energy_in_a_vacuum": 68.1, "the_continuum": 32.3, "zero_point_energy": -6.3, "thermal_enthalpy": -0.5, "minus_T_times_entropy": -0.4}, "the_same_rise_by_the_structures'_B3LYP-D4_kJ_per_mol": 94.3}, "rates": [{"celsius": 25, "barrier_by_ωB97M-V_kJ_per_mol": 93.3, "log10_of_the_rate_per_second_with_1_mol_per_L_of_etchant": {"ωB97M-V": -3.5, "PBE0-D3(BJ)": -2.6, "r²SCAN-D4": -2.2, "LC-ωPBE-D3(BJ)": -4.4, "CCSD(T)": -3.2, "ωB97M-V in C-PCM": -3.8}, "log10_of_the_dilute_rate_constant_from_the_separate_reactants_by_ωB97M-V_L_per_mol_s": "so high that the reactants' meeting would limit it"}, {"celsius": 80, "barrier_by_ωB97M-V_kJ_per_mol": 93.3, "log10_of_the_rate_per_second_with_1_mol_per_L_of_etchant": {"ωB97M-V": -0.9, "PBE0-D3(BJ)": -0.2, "r²SCAN-D4": 0.2, "LC-ωPBE-D3(BJ)": -1.7, "CCSD(T)": -0.7, "ωB97M-V in C-PCM": -1.2}}], "net_reaction": {"about": "That bond's reaction with the neutral reagent, between separate molecules in the continuum with no explicit water, each at 1 mol/L but for water, which is pure. Against eight measured equilibria, ωB97M-V's net reactions are 28 kJ/mol (109%) too favourable for the four in which HF replaces a borate's OH, and 6 (47%) off on average for the rest. Against the NBS tables (Wagman et al., J. Phys. Chem. Ref. Data 11, Suppl. 2, 1982), ωB97M-V in SMD hydrates a lone HF 14 kJ/mol (43%) too weakly, and a water 4 kJ/mol (16%) too strongly, which by itself makes the side with HF too high.", "smiles": "F + O[Si](F)(F)O[SiH3] >> O[SiH3] + O[Si](F)(F)F", "free_energy_at_25_C_kJ_per_mol": {"ωB97M-V": -18.7, "PBE0-D3(BJ)": -17.5, "r²SCAN-D4": -22.7, "LC-ωPBE-D3(BJ)": -14.8, "CCSD(T)": -18.5, "ωB97M-V in C-PCM": -15.3}, "energy_without_thermal_terms_by_ωB97M-V_kJ_per_mol": -12.4}, "starts_in_the_search": 18006, "series": ["Si–OSiH₃, with OH or F on the centre, in which what changes is the number of F groups on the centre", "Si(OH)F₂–OSiH₃ with each etchant"], "structures_ang": {"the separate cluster": ["O -1.799 0.250 1.042", "Si -0.204 0.268 1.256", "F 0.288 1.692 1.790", "F 0.234 -0.749 2.408", "O 0.548 -0.094 -0.092", "Si 0.784 -0.392 -1.704", "H -2.414 0.453 1.764", "H -0.520 -0.711 -2.328", "H 1.712 -1.537 -1.819", "H 1.371 0.819 -2.318"], "the reactants' complex": ["O -1.837 0.765 0.152", "Si -0.590 1.235 -0.669", "F -0.155 2.753 -0.326", "F -0.891 1.334 -2.254", "O 0.759 0.350 -0.530", "Si 1.479 -0.979 0.134", "F -1.967 -1.103 1.590", "H -1.901 -0.259 0.938", "H 2.868 -1.030 -0.375", "H 0.749 -2.203 -0.270", "H 1.487 -0.863 1.610"], "saddle 1": ["O 1.615 -0.649 1.405", "Si 1.144 -0.781 -0.139", "F 2.047 0.055 -1.170", "F 1.540 -2.296 -0.527", "O -0.418 -0.676 -0.517", "Si -1.648 0.439 -0.367", "F 0.585 1.490 0.783", "H 1.330 0.285 1.623", "H -1.375 1.683 -1.113", "H -2.017 0.684 1.042", "H -2.802 -0.234 -1.021"], "intermediate 1": ["O 0.531 -0.928 -2.101", "Si 0.003 -1.079 -0.524", "F 0.325 -2.447 0.336", "F -1.426 -1.795 -1.088", "O -0.859 0.119 0.243", "Si -0.443 1.456 1.109", "F 1.495 -0.425 0.061", "H 1.412 -0.533 -2.172", "H 0.278 1.103 2.357", "H 0.392 2.386 0.309", "H -1.707 2.144 1.470"], "saddle 2": ["O 1.415 1.164 -0.867", "Si -0.090 1.064 -1.413", "F -0.457 -0.107 -2.432", "F -0.278 2.368 -2.336", "O 0.539 -0.912 0.085", "Si -0.136 -1.198 1.515", "F -1.292 1.226 -0.374", "H 1.443 0.312 -0.298", "H -0.029 -0.043 2.466", "H -1.598 -1.513 1.427", "H 0.483 -2.362 2.228"], "the products' complex": ["O 0.369 -0.017 1.749", "Si -0.741 1.057 1.646", "F -1.859 1.021 2.806", "F -0.242 2.590 1.689", "O 1.306 -1.293 -0.298", "Si 0.612 -0.960 -1.751", "F -1.618 1.006 0.293", "H 0.946 -0.802 0.514", "H -0.798 -1.429 -1.817", "H 1.402 -1.671 -2.786", "H 0.624 0.498 -2.045"]}, "run_times": ["search by a learned potential (OrbMol-v2) plus a model of solvation (11 atoms): 594 s on 16 vCPUs (Intel Xeon).", "convergence of saddles, with the descents to their ends, by B3LYP-D4 in C-PCM water, in PySCF, 2 runs (11 atoms): 213 to 259 s each on 4 vCPUs (AMD EPYC).", "relaxation of the lowest candidates by B3LYP-D4 in C-PCM water, in PySCF, 8 runs (1 to 11 atoms): 10 to 296 s each on 4 vCPUs (AMD EPYC, Intel Xeon).", "vibrations by B3LYP-D4 in C-PCM water, in PySCF, 9 runs (2 to 11 atoms): 7 to 257 s each on 4 vCPUs (AMD EPYC, Intel Xeon).", "search by a learned potential (OrbMol-v2) plus a model of solvation, 4 runs (2 to 10 atoms): 11 to 237 s each on 4 vCPUs (AMD EPYC, Intel Xeon).", "def2-TZVPD single points in PySCF, in four functionals in SMD water, and in ωB97M-V also in C-PCM and a vacuum, 10 runs (1 to 11 atoms): 8 to 184 s each on 4 vCPUs (AMD EPYC, Intel Xeon)."]}